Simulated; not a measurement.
{"formula": "MnTiV4O12", "space_group": "C2", "property": "magnetic ordering temperature, exchange couplings and magnons", "method": {"name": "r²SCAN+U (U = 1.7 eV on Mn, 1.4 eV on Ti and 1 eV on V) fit to collinear orders' energies, with a classical Monte Carlo", "program": "The DFT code and UppASD 6.0.2", "known_error": "On oxides and fluorides with a U it was mostly too low, and came within a quarter of the measured ordering temperature for 7 of 9 in our first test but only 1 of 11 in a second, where it gave 0.1 to 2 times the measured one, and it was far too high for a ferromagnetic iodide."}, "notes": ["These values belong to the calculated collinear order, which may well not be the real one, and another order would have others.", "The couplings are from the energies of collinear orders, with the relaxed crystal held. 25 runs were made, in cells of up to 36 atoms. The k-meshes have 18 to 36 points.", "The model leaves out anisotropy, which can hold a collinear order against a small gain.", "The Curie–Weiss temperature is much rougher than an ordering temperature, and can have the wrong sign where couplings compete.", "A coupling's neighbours are the number of such pairs that an atom of its first site has, on average.", "With a U the couplings and magnons may still be too strong. Classical spins order too low, which can hide that in the temperature.", "An element's sites are numbered as they come in the structure.", "The remaining notes are on the crystal's structure and ground state.", "In our tests on oxides, the gap in r²SCAN with a U missed measured ones by 0.5 eV on average, and was about as often too wide as too narrow.", "r²SCAN+U can choose the wrong magnetic order, or give one to a crystal that really has none."], "caution": "Some of these results are doubtful; see the notes after them.", "structure": {"cell": {"a": 10.504, "b": 8.954, "c": 5.562, "beta": 107.86}, "sites": [["Mn", "2a", 0, -0.0038, 0], ["Ti", "2b", 0, 0.1739, 0.5], ["V", "4c", 0.2193, 0.6921, 0.0511], ["V", "4c", 0.2197, 0.4872, 0.5696], ["O", "4c", 0.1051, 0.0282, 0.3983], ["O", "4c", 0.1082, 0.1688, 0.8616], ["O", "4c", 0.1272, 0.3317, 0.4704], ["O", "4c", 0.1545, 0.6289, 0.746], ["O", "4c", 0.162, 0.5933, 0.2539], ["O", "4c", 0.1835, 0.879, 0.0763]], "relaxed_in": "r²SCAN+U (U = 1.7 eV on Mn, 1.4 eV on Ti and 1 eV on V)", "starting_structure": "a calculated one from the Alexandria database"}, "values": {"curie_temperature_K": null, "mean_field_temperature_K": null, "curie_weiss_temperature_K": 11, "model_keeps_the_order": false, "magnon_bandwidth_meV": null, "mean_spins_with_what_they_induce_μB": {"Mn": 5.0, "V2": 1.0}, "chief_couplings": [{"pair": "Mn–V2", "distance_Å": 3.18, "neighbours": 2, "J_meV": 3.83}, {"pair": "Mn–V2", "distance_Å": 4.94, "neighbours": 2, "J_meV": 0.58}, {"pair": "Mn–V2", "distance_Å": 5.5, "neighbours": 2, "J_meV": 0.14}, {"pair": "Mn–V2", "distance_Å": 5.63, "neighbours": 2, "J_meV": -0.82}, {"pair": "Mn–V2", "distance_Å": 5.81, "neighbours": 2, "J_meV": 0.48}, {"pair": "Mn–V2", "distance_Å": 5.93, "neighbours": 2, "J_meV": -0.65}, {"pair": "V2–V2", "distance_Å": 4.44, "neighbours": 1, "J_meV": -0.05}, {"pair": "V2–V2", "distance_Å": 5.56, "neighbours": 2, "J_meV": 0.57}, {"pair": "V2–V2", "distance_Å": 6.17, "neighbours": 1, "J_meV": 0.18}, {"pair": "V2–V2", "distance_Å": 6.35, "neighbours": 1, "J_meV": -0.09}, {"pair": "V2–V2", "distance_Å": 6.44, "neighbours": 2, "J_meV": 0.31}, {"pair": "V2–V2", "distance_Å": 6.9, "neighbours": 2, "J_meV": 0.46}, {"pair": "Mn–Mn", "distance_Å": 5.56, "neighbours": 2, "J_meV": 0.05}]}, "ground_state": {"method": "r²SCAN+U", "program": "dft", "energy_above_hull_meV_per_atom": 58, "magnetic_order": "ferromagnetic", "kind_of_order_is_decided_in_this_method": false}, "notes_on_the_results": {"notes": ["They are fitted to E = −Σ J e·e over pairs of unit vectors, so a positive J favours parallel spins. There are 16 couplings, out to 6.9 Å, which take in those of longer bonds. Of the couplings, 3 are too small to tell from none, and taken as none. The fit has no separate term for one bond within that reach, at 6.90 Å, so its coupling is either missing or taken in by others. The fit misses the energies by 0.01 meV per spin, where those energies span 7.0 meV per spin.", "All of one atom's couplings add up to: Mn +7.24, V2 +6.28 meV.", "Cooled in UppASD, the model ends in a spiral or canted state, 0.62 meV per spin below this order. That gain is 15.7% of the cooled state's energy. In that state the Mn–V2 pairs at 5.63 Å that are parallel in this order have a mean cosine of −0.46, and the Mn–V2 pairs at 5.93 Å that are parallel in this order have a mean cosine of −0.46.", "In a classical Monte Carlo (UppASD) the cooled state orders at 12 K, against 31 K in mean field. Since that state isn't the collinear order that was calculated, neither of its temperatures is given as a value.", "With the same couplings, quantum spins that all had one S would have mean-field and Curie–Weiss temperatures (S + 1)/S times as large as these classical ones. But the model's moments differ in size, and if the real spins do too, no such factor holds.", "The remaining notes are on the crystal's structure and ground state.", "The magnetic order is undecided, since the lowest states are too close to rank with confidence.", "The gap depends on the order: in r²SCAN+U and on the same k-points, another state, with opposed spins and no net moment, has a gap that is 0.27 eV wider."]}, "run_times": {"this_property": ["r²SCAN+U single point, 23 runs (spin-polarised): from 14 s (18 atoms, 36 k-points) to 49 s (36 atoms, 30 k-points) on 16 vCPUs (AMD EPYC), summing to 12 min.", "r²SCAN+U single point, 2 runs (18 atoms, 36 k-points, spin-polarised): 33 to 45 s each on 4 vCPUs (AMD EPYC).", "UppASD, classical Heisenberg Monte Carlo temperature scan with the model's ground state (3 spins and 22 couplings per cell, supercells of some thousands of spins): 39 s on 16 vCPUs (AMD EPYC).", "Together these used 3.5 vCPU-hours."]}}